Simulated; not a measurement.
{"formula": "SrCa(CO3)2", "space_group": "Pmc2_1", "property": "Seebeck coefficient against doping and temperature", "of": {"carriers": "holes"}, "method": {"name": "Boltzmann equation at a constant relaxation time, on r²SCAN's bands with spin–orbit coupling", "program": "The DFT code and BoltzTraP2 26.3.1", "known_error": "In our only tests with gaps over 1 eV in r²SCAN, on three oxides and TiCoSb, whose gaps reach 2.2 eV, it fell short of all 14 measured coefficients, typically by a third."}, "notes": ["BoltzTraP2 interpolated the bands from 106 k-points that symmetry leaves distinct, and misses further points near the edges by about 1 meV.", "Each mass is that of one parabolic band with as many holes and the same conductivity or Seebeck coefficient.", "The values without an axis are for grains of all orientations side by side.", "While one sign of carrier conducts, the coefficient depends on how the relaxation time changes with energy, and not on its length. The second set of values has scattering in proportion to the density of states, which in doped crystals missed measurements by more, nearly always falling short, and sometimes had the wrong sign.", "Doping only moves the Fermi level in the static crystal's bands, which is crude at 10²¹ per cm³. Phonon drag and polarons are left out, and whether the crystal can be so doped or so heated isn't calculated.", "The remaining notes are on the crystal's structure and ground state.", "The gap in r²SCAN is typically 20 to 30% too narrow, by our tests."], "caution": "Some of these results are doubtful; see the notes after them.", "values": {"net_doping_per_cm3": [1e+18, 1e+19, 1e+20, 1e+21], "seebeck_coefficient_microvolt_per_K": {"300 K": [740, 542, 344, 153], "600 K": [800, 602, 403, 205], "900 K": [827, 629, 430, 231]}, "seebeck_coefficient_with_scattering_by_density_of_states_microvolt_per_K": {"300 K": [705, 507, 310, 127], "600 K": [781, 582, 384, 191], "900 K": [813, 615, 417, 219]}, "seebeck_coefficient_by_axis_microvolt_per_K": {"a": {"300 K": [744, 545, 348, 158], "600 K": [805, 606, 408, 210], "900 K": [827, 629, 430, 230]}, "b": {"300 K": [734, 535, 337, 136], "600 K": [783, 584, 386, 187], "900 K": [830, 631, 433, 238]}, "c": {"300 K": [720, 522, 324, 129], "600 K": [778, 580, 382, 184], "900 K": [820, 622, 424, 228]}}, "conductivity_over_relaxation_time_1e18_per_ohm_m_s": {"300 K": [0.0062, 0.062, 0.62, 6.0], "600 K": [0.0054, 0.054, 0.53, 5.1], "900 K": [0.0046, 0.046, 0.45, 4.4]}, "conductivity_over_relaxation_time_by_axis_1e18_per_ohm_m_s": {"a": {"300 K": [0.014, 0.14, 1.4, 14], "600 K": [0.013, 0.13, 1.3, 12], "900 K": [0.011, 0.11, 1.1, 11]}, "b": {"300 K": [0.0028, 0.028, 0.28, 2.7], "600 K": [0.0021, 0.021, 0.21, 2.0], "900 K": [0.0017, 0.017, 0.17, 1.6]}, "c": {"300 K": [0.0015, 0.015, 0.15, 1.3], "600 K": [0.0011, 0.011, 0.11, 0.98], "900 K": [0.00086, 0.0086, 0.086, 0.8]}}, "fermi_level_below_the_valence_band_top_eV": {"300 K": [-0.16, -0.1, -0.04, 0.03], "600 K": [-0.38, -0.26, -0.14, 0.0], "900 K": [-0.6, -0.43, -0.25, -0.06]}, "conductivity_mass_in_electron_masses": {"300 K": [4.5, 4.5, 4.5, 4.7], "600 K": [5.3, 5.3, 5.3, 5.5], "900 K": [6.2, 6.2, 6.2, 6.5]}, "seebeck_mass_in_electron_masses": {"300 K": [6.8, 6.8, 6.7, 6.3], "600 K": [5.4, 5.4, 5.3, 5.0], "900 K": [4.4, 4.4, 4.4, 4.2]}, "highest_power_factor_over_relaxation_time_1e10_W_per_m_K2_s": {"300 K": 14, "600 K": 22, "900 K": 23}, "doping_at_that_power_factor_per_cm3": {"300 K": 9e+20, "600 K": 1e+21, "900 K": 1e+21}, "seebeck_coefficient_at_that_power_factor_microvolt_per_K": {"300 K": 165, "600 K": 205, "900 K": 231}, "gap_of_these_bands_eV": 5.49}, "structure": {"cell": {"a": 5.246, "b": 6.393, "c": 7.343}, "sites": [["Sr", "2a", 0, 0.1115, 0], ["Ca", "2b", 0.5, 0.4823, 0.2947], ["C", "2a", 0, 0.4139, 0.5835], ["C", "2b", 0.5, 0.0383, 0.3222], ["O", "2a", 0, 0.2436, 0.6702], ["O", "2b", 0.5, 0.1504, 0.881], ["O", "4c", 0.211, 0.4923, 0.041], ["O", "4c", 0.2884, 0.1372, 0.2967]], "relaxed_in": "r²SCAN", "starting_structure": "a calculated one from the Materials Project"}, "ground_state": {"method": "r²SCAN", "program": "dft", "energy_above_hull_meV_per_atom": 3, "magnetic_order": "none"}, "notes_on_the_results": {"notes": ["The bands have a gap of 5.49 eV, against a gap of 5.50 eV without spin–orbit coupling.", "Within 0.3 eV of their top, the valence bands have maxima at the zone-boundary point k = (0, 0.5, 0) (one valley), at the zone-boundary point k = (0, 0.5, 0.5) (one valley, 0.05 eV lower) and at Γ (one valley, 0.22 eV lower). Here k is in the reciprocal axes of the conventional cell. Valleys with a barrier of under 15 meV between them count as one.", "The highest power factor is sought among the dopings of 10¹⁷ to 10²¹ per cm³ that give the coefficient the carriers' own sign, and leave the Fermi level within 0.5 eV of the gap. At 600 and 900 K it is still rising at one of those limits."]}, "run_times": {"this_property": ["r²SCAN+SOC single point with band energies, 3 runs (20 atoms, 54 k-points): from 17 s (bands at 4 k-points) to 50 s (bands at 95 k-points) on 16 vCPUs (AMD EPYC), summing to 98 s.", "BoltzTraP2, band interpolation and Boltzmann transport (20 atoms, 24 bands, 106 irreducible k-points): 6 s on 4 vCPUs (Intel Xeon).", "BoltzTraP2, band interpolation and search for valleys (20 atoms, 24 bands, 106 irreducible k-points): 2 s on 4 vCPUs (Intel Xeon).", "Together these used 27 vCPU-minutes."]}}